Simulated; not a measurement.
{"formula": "CuGa2O(SeO3)3", "space_group": "Pmna", "property": "dielectric response", "method": {"name": "r²SCAN finite displacements for the vibrations and the Born charges, by forces and Berry phases, and HSE06 perturbation theory for the electronic permittivity, at 0 K, in its magnetic order", "program": "dft", "known_error": "In our tests of this method on magnetic insulators in which HSE06 gave a value, most of them with a U, the electronic permittivity was typically 5% from the measured one (12 crystals, whose mean errors reached 10%), and the static one typically 7% (15, many measured at room temperature, whose mean errors reached 21%)."}, "notes": ["Perturbation theory here doesn't take r²SCAN with spin, so the electronic permittivity is HSE06's, on the same structure.", "The indices and the reflectance, at normal incidence, hold well below the gap and above the vibrations, and the polarisability is by Clausius and Mossotti's relation. A single permittivity is a mean over directions, and the single index and the reflectance follow from the mean electronic permittivity. The principal indices are listed lowest first, and the birefringence is their spread.", "Tensors have x along a and y in the plane of a and b, and a Born tensor is that of the atom at its site's listed position, with a row for each direction of the field. An element's sites are numbered in the structure's order.", "The listed frequencies are harmonic, at Γ and transverse, with each degenerate set given once, and a negative one is imaginary. Stability away from Γ wasn't calculated.", "The remaining notes are on the crystal's structure and ground state.", "r²SCAN binds monovalent Cu in oxides too weakly against divalent Cu and the metal, by about 0.1 eV for each Cu atom in our test against measurement. So it makes Cu₂O unstable against CuO and Cu, though the real one is stable.", "r²SCAN can choose the wrong magnetic order, or give one to a crystal that really has none."], "caution": "Some of these results are doubtful; see the notes after them.", "values": {"static_permittivity": 10.3, "electronic_permittivity": 3.41, "ionic_permittivity": 6.87, "refractive_index": 1.85, "principal_refractive_indices": [1.787, 1.841, 1.907], "birefringence": 0.12, "reflectance_below_the_gap": 0.088, "electronic_polarisability_Å3_per_formula_unit": 22.5, "static_permittivity_tensor": [[10.0, 0, 0], [0, 13.3, 0], [0, 0, 7.47]], "electronic_permittivity_tensor": [[3.64, 0, 0], [0, 3.39, 0], [0, 0, 3.19]], "born_charges_e": [{"site": "Cu", "mean": 2.2, "tensor": [[2.43, 0, -0.4], [0, 2.16, 0], [0.26, 0, 2.02]]}, {"site": "Ga1", "mean": 3.3, "tensor": [[3.37, 0, 0.95], [0, 3.87, 0], [-0.14, 0, 2.67]]}, {"site": "Ga2", "mean": 3.59, "tensor": [[4.01, 0, 0], [0, 3.14, -0.14], [0, 0.7, 3.62]]}, {"site": "Se1", "mean": 2.84, "tensor": [[2.97, 0, 0], [0, 3.52, 1.01], [0, 0.51, 2.03]]}, {"site": "Se2", "mean": 3.16, "tensor": [[3.82, 0, 0], [0, 2.9, 0.42], [0, 0.91, 2.76]]}, {"site": "Se3", "mean": 2.57, "tensor": [[3.32, 0, 0], [0, 2.28, -0.79], [0, -0.65, 2.11]]}, {"site": "O1", "mean": -1.79, "tensor": [[-1.77, 0, 0], [0, -2.08, -1.42], [0, -0.69, -1.51]]}, {"site": "O2", "mean": -1.59, "tensor": [[-1.08, 0, 0], [0, -1.56, 0.64], [0, -0.14, -2.14]]}, {"site": "O3", "mean": -2.04, "tensor": [[-2.55, 0, 0], [0, -2.02, 0.38], [0, 0.2, -1.55]]}, {"site": "O4", "mean": -2.03, "tensor": [[-1.03, 0, 0], [0, -3.17, 0.03], [0, -1.28, -1.9]]}, {"site": "O5", "mean": -1.74, "tensor": [[-2.71, 0.94, 0.17], [0.57, -1.53, -0.27], [-0.31, 0.13, -0.99]]}, {"site": "O6", "mean": -1.73, "tensor": [[-1.94, -1.1, 0.49], [-0.82, -1.98, 0.51], [-0.11, 0.2, -1.26]]}, {"site": "O7", "mean": -1.64, "tensor": [[-2.09, 0.17, 1.33], [0.46, -1.01, -0.32], [0.71, -0.08, -1.81]]}], "infrared_active_frequencies_cm-1": [57, 60, 65, 82, 84, 91, 98, 102, 119, 124, 129, 134, 138, 149, 154, 167, 170, 171, 174, 179, 187, 198, 199, 200, 212, 215, 227, 232, 256, 256, 280, 291, 292, 294, 307, 311, 315, 321, 340, 356, 356, 381, 385, 399, 410, 423, 426, 437, 440, 469, 481, 483, 499, 509, 515, 530, 583, 605, 635, 638, 643, 673, 677, 721, 723, 725, 745, 800, 812, 814, 825, 837, 839, 870], "permittivity_that_each_adds": [0.13, 0.0, 0.04, 0.11, 0.97, 0.05, 0.26, 0.04, 0.04, 0.04, 0.04, 0.16, 0.03, 0.25, 0.01, 0.01, 0.16, 1.06, 0.0, 0.29, 0.36, 0.04, 0.05, 0.15, 0.21, 0.02, 0.0, 0.01, 0.02, 0.06, 0.07, 0.32, 0.0, 0.12, 0.07, 0.07, 0.0, 0.0, 0.0, 0.0, 0.0, 0.02, 0.0, 0.02, 0.04, 0.0, 0.08, 0.0, 0.03, 0.0, 0.03, 0.24, 0.04, 0.0, 0.05, 0.01, 0.01, 0.22, 0.16, 0.01, 0.02, 0.01, 0.27, 0.16, 0.06, 0.0, 0.03, 0.01, 0.0, 0.02, 0.03, 0.0, 0.01, 0.02], "other_optical_frequencies_cm-1": [-18, 28, 34, 39, 42, 43, 48, 50, 59, 83, 86, 90, 101, 110, 113, 117, 123, 123, 124, 126, 130, 137, 139, 143, 144, 147, 148, 152, 158, 161, 163, 170, 177, 184, 184, 191, 191, 191, 197, 206, 209, 209, 210, 211, 220, 221, 232, 243, 245, 257, 265, 280, 285, 296, 298, 300, 300, 312, 314, 316, 328, 332, 334, 341, 347, 359, 360, 362, 382, 389, 389, 392, 404, 408, 414, 416, 420, 424, 438, 440, 467, 482, 486, 501, 501, 503, 505, 515, 522, 631, 632, 634, 636, 649, 673, 676, 698, 706, 722, 742, 742, 748, 749, 760, 761, 768, 799, 819, 821, 831, 835, 841, 843, 860, 882], "highest_polar_longitudinal_frequency_cm-1": 887}, "structure": {"cell": {"a": 6.625, "b": 9.745, "c": 13.099}, "sites": [["Cu", "4g", 0.25, 0.1643, 0.25], ["Ga", "4g", 0.25, 0.7204, 0.25], ["Ga", "4h", 0, 0.492, 0.6236], ["Se", "4h", 0, 0.0517, 0.8798], ["Se", "4h", 0, 0.1952, 0.4682], ["Se", "4h", 0, 0.4254, 0.1337], ["O", "4h", 0, 0.0504, 0.2283], ["O", "4h", 0, 0.3716, 0.2597], ["O", "4h", 0, 0.3318, 0.7025], ["O", "4h", 0, 0.3758, 0.4841], ["O", "8i", 0.1976, 0.4618, 0.8676], ["O", "8i", 0.2009, 0.1551, 0.8583], ["O", "8i", 0.2068, 0.1769, 0.3935]], "relaxed_in": "r²SCAN", "starting_structure": "a measured one from the Crystallography Open Database"}, "ground_state": {"method": "r²SCAN", "program": "dft", "energy_above_hull_meV_per_atom": 11, "magnetic_order": "antiferromagnetic", "kind_of_order_is_decided_in_this_method": false}, "notes_on_the_results": {"notes": ["Of the 6.87 that the ions add to the mean permittivity, 1.06 comes from the vibration at 171 cm⁻¹ (kinetic energy 52% O, 28% Ga and 17% Se) and 0.97 from that at 84 cm⁻¹ (44% Cu, 33% Se and 16% O).", "The lowest optical vibration's kinetic energy is 57% Ga, 23% O and 18% Se, and the highest one's 89% O and 10% Se.", "The lowest frequency is too near zero to tell whether the crystal would distort, since for such a vibration a real one under 20 cm⁻¹ can't be told from an imaginary one.", "By site, the lowest vibration's kinetic energy is 41% Ga1, 16% Ga2 and 14% O5.", "Where the gap without exact exchange is narrow or closed, as it is here, HSE06's electronic permittivity can be far off.", "The structure's symmetry forbids piezoelectricity.", "For comparison, the crystal was relaxed again and calculated wholly in PBEsol, with a U of 7 eV on Cu. Its volume there is 0.7% smaller. Its gap on the k-mesh is then 1.60 eV. That gives a mean electronic permittivity of 4.06 and no firm static one, with the lowest vibration at 23i cm⁻¹. That relaxation, and any run in PBEsol with phonons or Berry phases, count in this record's times, but not in its values.", "The remaining notes are on the crystal's structure and ground state.", "The crystal's relaxation moved far from the starting structure.", "The magnetic order is undecided, since the lowest states are too close to rank with confidence.", "Without a U, the gap in r²SCAN of a compound with moments on an open d shell can be several times too narrow."]}, "run_times": {"this_property": ["r²SCAN finite-difference Γ-point phonons with their ground state (64 atoms, 36 k-points, spin-polarised): 1.7 h on 16 vCPUs (AMD EPYC).", "r²SCAN single point with Berry-phase polarisation, 57 runs (64 atoms, 72 k-points, spin-polarised): 1.7 to 8.3 min each on 16 vCPUs, summing to 4.3 h.", "HSE06 single point (64 atoms, 12 k-points, spin-polarised): 6.5 min on 16 vCPUs (Intel Xeon).", "HSE06 DFPT permittivity and Born charges with their ground state (64 atoms, 12 k-points, further k-points of its own for the field's response, spin-polarised): 59 min on 32 vCPUs (Intel Xeon).", "PBEsol+U single point, 3 runs (64 atoms, spin-polarised): from 19 s (12 k-points) to 69 s (48 k-points) on 16 vCPUs, summing to 1.9 min.", "PBEsol+U search for the lowest filling of the orbitals (64 atoms, 4 k-points, spin-polarised, light settings): 59 s on 16 vCPUs (AMD EPYC).", "PBEsol+U relaxation (64 atoms, 12 k-points, spin-polarised, 9 steps): 74 s on 16 vCPUs (AMD EPYC).", "PBEsol+U single point with band energies, 2 runs (64 atoms, 48 k-points, spin-polarised): 61 s (bands at 8 k-points) and 1.9 min (bands at 37 k-points) on 16 vCPUs (AMD EPYC).", "PBEsol+U DFPT Γ-point phonons, permittivity and Born charges with their ground state (64 atoms, 16 k-points, further k-points of its own for the field's response, spin-polarised): 47 min on 16 vCPUs (Intel Xeon).", "Together these used 144 vCPU-hours."]}}